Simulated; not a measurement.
{"formula": "Be2Ge2As3P", "space_group": "C2", "property": "point defect", "of": {"defect": "C on P's site"}, "method": {"name": "HSE06 supercell at one k-point, with the atoms held where r²SCAN left them after a search in PBEsol, and corrected for its size", "program": "VASP 6.6.1, with our DFT code for the band gap and the permittivities, and pydefect 0.10.1 for the correction", "known_error": "Only two deep acceptors' levels were checked, which were 0.06 and 0.13 eV deeper than measured."}, "notes": ["Charges from +1 to −1 were calculated, in a supercell of 48 atoms whose images lie 10.0 Å apart. There, at one mean-value k-point, away from Γ, VASP relaxed nine defect structures with PBEsol, and then, with r²SCAN, the best at each charge that the defect held. A relaxation stops, often at its first step in the second functional, once it is predicted to gain under 4 meV more in the first or 8 meV in the second, and that gain is counted. One that runs out of steps may have up to 50 meV left. The size correction (after Kumagai and Oba) uses a static permittivity of 11.7 to 12.0 by axis.", "Only the nearest neighbours are listed, so longer bonds may be left out.", "A shallow level's depth isn't the hybrid's own, since the model takes its mass and permittivity from the study in r²SCAN."], "caution": "Some of these results are doubtful; see the notes after them.", "values": {"host_band_gap_eV": 1.33, "stable_charges": [0, -1], "transition_levels": [{"charges": "0/-1", "above_valence_band_eV": 0.04, "below_conduction_band_eV": 1.29, "kind": "shallow acceptor"}]}, "structure": {"cell": {"a": 11.984, "b": 5.35, "c": 5.342, "beta": 116.46}, "sites": [["Be", "4c", 0.1216, 0, 0.8631], ["Ge", "4c", 0.1235, 0.4864, 0.379], ["As", "2a", 0, 0.7696, 0], ["As", "4c", 0.2501, 0.2428, 0.2199], ["P", "2b", 0, 0.2189, 0.5]], "relaxed_in": "r²SCAN", "starting_structure": "a calculated one from the Open Quantum Materials Database"}, "ground_state": {"method": "r²SCAN", "program": "our DFT code", "energy_above_hull_meV_per_atom": 3, "magnetic_order": "none"}, "notes_on_the_results": {"notes": ["VASP then ran HSE06 on two of the defect's structures and on the perfect cell, with the atoms held. Those are the states that were stable in r²SCAN or might become so, and the hybrid hasn't tested any other charge. The valence-band top is the perfect cell's highest level, moved by r²SCAN's step from its k-point to the true top, and the gap of 1.3 eV is HSE06's by our DFT code.", "As the Fermi level rises through the gap, the defect's charge goes from 0 to −1. (0/−1) is shallow: no deeper state of its hole was found, and a hydrogen-like model with a calculated band mass of 0.36 free-electron masses binds it by roughly 0.035 eV. No positive state was found to be stable in the gap.", "Counting from the valence-band top, the study from r²SCAN's energies, in the same gap, has (0/−1) shallow, about 0.035 eV from the valence-band top by a hydrogen-like model.", "At a charge of −1, it has 2 Be at 1.83 Å and 2 Ge at 2.00 Å, where P had 2 Be at 2.18 Å and 2 Ge at 2.35 Å.", "In HSE06 some of the charge is in a band at a charge of 0, so that state is left out.", "These further numbers aren't settled. A state at a charge of 0 isn't counted, since some of the charge is in a band. If it is counted, then by HSE06's own states, at 0 and −1, (0/−1) lies 0.09 eV above the valence-band top. The energy of so spread a hole depends on the cell. At its one k-point, the perfect crystal's highest filled level lies 0.30 eV below the valence-band top, and the hole gains up to 0.14 eV by exchange with itself.", "The remaining notes are on the crystal's structure and ground state.", "At its size, the gap in r²SCAN is typically 20 to 40% too narrow, by our tests, and can be under half the real one."]}, "run_times": {"this_property": ["Our DFT code, r²SCAN single point (8 atoms, 60 k-points): 11 s on 4 vCPUs (AMD EPYC).", "Our DFT code, HSE06 single point with band energies (8 atoms, 5×5×5 k-mesh, bands at 3 k-points): 99 s on 16 vCPUs (AMD EPYC).", "Our DFT code, r²SCAN single point with band energies (8 atoms, 135 k-points, bands at 4 k-points): 16 s on 4 vCPUs (AMD EPYC).", "Our DFT code, r²SCAN DFPT Γ-point phonons, permittivity and Born charges with their ground state (8 atoms, 128 k-points, 432-point k-mesh for the density and further k-points of its own for the field's response): 1.8 min on 16 vCPUs (AMD EPYC).", "pydefect, finite-size charge corrections, 9 runs: 2 to 3 s each on 4 vCPUs, summing to 19 s.", "Its runs, timed or not, include those on the perfect crystal, and the semilocal search for the defect's structures."]}}